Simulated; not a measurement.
{"formula": "BeCl2", "space_group": "Ibam", "property": "point defect", "of": {"defect": "interstitial H"}, "method": {"name": "r²SCAN+rVV10 supercell at one k-point, searched from several starting structures in PBEsol, corrected for its size, and set against HSE06's band edges", "program": "VASP 6.6.1, with our DFT code for the band edges and the permittivity, and pydefect 0.10.1 for the correction", "known_error": "Hydrogen's levels were 0.07 eV from measured ones on average in eight semiconductors, though in wide gaps it came out deep where a shallow state is also seen; formation energies were 0.5 eV off for Schottky and Frenkel pairs, nearly all in halides, and a like calculation of neutral oxygen vacancies was 0.8 eV off."}, "notes": ["Charges from +1 to −1 were calculated, in a supercell of 48 atoms whose images lie 10.4 Å apart. There, at one mean-value k-point, away from Γ, VASP relaxed ten defect structures with PBEsol, and then, with r²SCAN+rVV10, the best at each charge that the defect held. A relaxation stops, often at its first step in the second functional, once it is predicted to gain under 4 meV more in the first or 8 meV in the second, and that gain is counted. One that runs out of steps may have up to 50 meV left. The size correction (after Kumagai and Oba) uses a static permittivity of 3.0 to 4.8 by axis.", "The remaining notes are on the crystal's structure and ground state.", "A real form can lie above another if it is made at high pressure or temperature. DFT can also misrank two forms, as r²SCAN puts rutile above anatase, and hcp Co above bcc.", "The gap of a halide in r²SCAN+rVV10 is typically 25 to 35% too narrow, by our tests."], "caution": "Some of these results are doubtful; see the notes after them.", "structure": {"cell": {"a": 5.155, "b": 9.693, "c": 5.204}, "sites": [["Be", "4a", 0, 0, 0.25], ["Cl", "8j", 0.2129, 0.1135, 0]], "relaxed_in": "r²SCAN+rVV10", "starting_structure": "a measured one from the Crystallography Open Database"}, "values": {"host_band_gap_eV": 7.85, "stable_charges": [1, -1], "further_charges_may_be_stable": true, "transition_levels": [{"charges": "+1/-1", "above_valence_band_eV": 3.69, "below_conduction_band_eV": 4.16}], "formation_energy_with_fermi_level_at_valence_band_top_eV": {"+1": -0.6, "0": 3.14, "-1": 6.78}, "formation_energy_with_fermi_level_in_mid_gap_eV": 2.86, "growth_for_these_energies": {"favours_the_defect": "most", "chemical_potentials_from_elements_at_0_K_eV": {"H": -0.71}, "in_equilibrium_with": ["H₂ gas at 1000 K and 1 bar"]}, "capture_of_a_carrier": {"charge_before": 1, "captures": "electron", "zero_phonon_line_eV": 4.11, "relaxation_energy_eV": 3.03, "mean_phonon_energy_meV": null, "huang_rhys_factor": null, "classical_barrier_to_nonradiative_capture_eV": null, "emission_peak_if_radiative_eV": null, "emission_width_at_300_K_eV": null}}, "ground_state": {"method": "r²SCAN+rVV10", "program": "our DFT code", "energy_above_hull_meV_per_atom": 16, "magnetic_order": "none"}, "notes_on_the_results": {"notes": ["Aligned by the mean electrostatic potential, HSE06's valence-band top lies 0.63 eV below r²SCAN+rVV10's, and its conduction-band bottom 0.21 eV above r²SCAN+rVV10's, whose gap is 7.01 eV with the supercell's settings. Unless it is said below, a deep level stays put while those edges move, so its depth changes by that edge's shift.", "The level (+1/−1) takes more than one electron at once, but there the charge 0 lies 0.05 eV higher, so near that a negative U isn't shown.", "At a charge of +1, it has 1 Cl at 1.35 Å. At a charge of −1, it has 2 Be at 1.44 Å, and 2 Be atoms have moved 0.8 Å towards it.", "At a charge of +1 the defect can capture an electron from the conduction-band bottom, which frees 4.11 eV. The atoms then rearrange, by 7.0 amu^½ Å in mass-weighted distance, and give 3.03 eV to phonons, so the emission peaks at 1.08 eV. Of that relaxation, 0.20 eV is the correction for the cell's size, mostly for the ions' polarisation beyond it. The motion and its forces are only those within the cell. An atom moves by 1.5 Å or more, so that distance is too long if a like site lies nearer. By the forces that set off that motion, the phonons' mean energy is 89 meV, and so the Huang–Rhys factor is 34. That makes the band 1.22 eV wide at half its height in the cold, and 1.26 eV at 300 K. The two states' parabolas cross 0.10 eV up, which is the classical barrier to capture without light. Any error in HSE06's gap passes into these energies. This capture is at the level (+1/0), 3.75 eV above the valence-band top and 4.11 eV below the conduction-band bottom. That isn't among the levels above, since the state at a charge of 0 misses being stable by 0.05 eV where it comes nearest. In that state, with one unpaired electron and 72% of the atoms' spin on one H, it has 2 Be at 2.48 Å and 6 Cl at 2.50 to 2.73 Å. One pair of parabolas doesn't describe so long a move, so the phonons' energy, the Huang–Rhys factor and the barrier can't be trusted. By these energies so much of what the capture frees goes to phonons that it would hardly give light, so its peak and width are only for information. The electron is taken from its band's edge, though by this method it first traps itself in this crystal, by 0.83 eV, which would lower the zero-phonon line by as much. In our tests in GaN, this method's emission peaks were 0.15 to 0.9 eV too low.", "H₂ is taken as no richer than at 1000 K and 1 bar, and all else is at 0 K. Steam and hydrogen's other gaseous compounds are counted only as solids at 0 K, so in a crystal that hydrogen reduces easily the true formation energy is higher. With the Fermi level less than 0.60 eV above the valence-band top, or less than 1.07 eV below the conduction-band bottom, its energy is below zero, so it would form until it had pushed the Fermi level back.", "Only the nearest neighbours are listed, so longer bonds may be left out. HSE06 often makes so wide a gap too narrow, by a few tenths of an eV or, in the widest, by over 2 eV, so levels may lie further from one edge or both than is given, and one just inside the true gap may be missed. The edges' error also passes into the formation energies of charged states, and of those with a shallow or localised carrier.", "The remaining notes are on the crystal's structure and ground state.", "The crystal lies 16 meV per atom above another structure of this formula, a measured one (COD 1526854) in space group I4_1/acd."]}, "run_times": {"this_property": ["Our DFT code, r²SCAN single point, 2 runs (6 atoms): 5 s (75 k-points) and 6 s (300 k-points) on 4 vCPUs (AMD EPYC).", "Our DFT code, r²SCAN single point with band energies, 2 runs (6 atoms, 75 k-points): 5 s (bands at 11 k-points) and 6 s (bands at 96 k-points) on 4 vCPUs (AMD EPYC).", "Our DFT code, HSE06 single point with band energies (6 atoms, 48 k-points, bands at 2 k-points): 14 s on 16 vCPUs (Intel Xeon).", "Our DFT code, r²SCAN single point with band energies (6 atoms, 128 k-points, bands at 4 k-points): 6 s on 4 vCPUs (Intel Xeon).", "Our DFT code, r²SCAN DFPT Γ-point phonons, permittivity and Born charges with their ground state (6 atoms, 75 k-points, further k-points of its own for the field's response): 11 s on 4 vCPUs (AMD EPYC).", "pydefect, finite-size charge corrections, 11 runs: 2 to 4 s each on 4 vCPUs (Intel Xeon), summing to 27 s.", "Its runs, timed or not, include those on the perfect crystal, and any on an element, but not those behind its hull of competing phases."]}}